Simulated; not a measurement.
{"formula": "SrPdAl", "space_group": "P4/nmm", "property": "relaxed structure and formation energy", "method": {"name": "r²SCAN", "program": "dft", "known_error": "On alloys and other crystals with few anions or none in our tests, it missed measured formation enthalpies by 0.05 eV per atom and volumes by 1.5% on average. Its competing phases and elements may have used any of our builds. Put on one zero, their energies agreed within 0.13 meV per atom in nine of ten, but about one magnetic run in fifty ended in another state."}, "notes": ["A learned potential took the relaxation's first steps, and DFT finished it. No distortion of lower symmetry was looked for, except any that an order of spins or orbitals brings, so the crystal may be unstable against one.", "The hull is built from a list of measured and predicted phases of these elements, in the same method. Most of those were relaxed by a learned potential and then loosely by DFT, which in a few left the potential's cell as it was.", "In our tests the cohesive energies of 22 transition metals missed by 0.4 eV per atom on average, and a compound carries its elements' errors in proportion.", "The states at the Fermi level are averaged over about 0.1 eV.", "The formation energy is relative to fcc Sr (ferromagnetic in r²SCAN, unlike the real metal; the moments lower that metal by about 8 meV per Sr atom), fcc Pd (ferromagnetic in r²SCAN, unlike the real metal; the moments lower that metal by about 10 meV per Pd atom) and fcc Al."], "structure": {"origin_choice": 2, "cell": {"a": 4.349, "c": 7.734}, "sites": [["Sr", "2c", 0.25, 0.25, 0.3343], ["Pd", "2c", 0.25, 0.25, 0.8263], ["Al", "2a", 0.75, 0.25, 0]], "relaxed_in": "r²SCAN", "before_relaxation": {"source": "a calculated one from the Alexandria database", "space_group": "P4/nmm", "origin_choice": 2, "cell": {"a": 4.317, "c": 8.005}, "sites": [["Sr", "2c", 0.25, 0.25, 0.3319], ["Pd", "2c", 0.25, 0.25, 0.8244], ["Al", "2a", 0.75, 0.25, 0]]}}, "values": {"formation_energy_eV_per_atom": -0.652, "energy_above_hull_meV_per_atom": 28, "cohesive_energy_eV_per_atom": 3.81, "band_gap_eV": 0.0, "states_at_fermi_level_per_eV_per_atom": 0.61, "unenhanced_sommerfeld_coefficient_mJ_per_K2_per_mol_of_atoms": 1.43, "density_g_per_cm3": 5.02, "volume_Å3_per_atom": 24.37, "magnetic_order": "none", "dimensions_of_bonding": 3, "is_polar": false, "nearest_neighbours_Å": {"Pd–Al": 2.56, "Sr–Pd": 3.32}, "neighbours": {"Sr": "6 Pd (4 at 3.32, 1 at 3.80 and 1 at 3.93 Å), 4 Al at 3.38 Å and 4 Sr at 4.00 Å", "Pd": "4 Al at 2.56 Å and 5 Sr (4 at 3.32 and 1 at 3.80 Å)", "Al": "4 Pd at 2.56 Å, 4 Al at 3.07 Å and 4 Sr at 3.38 Å [distorted cuboctahedron]"}, "lowest_mixture_of_other_formulas": [{"formula": "Sr2Pd2Al", "space_group": "C2/c", "share_of_atoms": 0.556, "formation_energy_eV_per_atom": -0.692, "structure_is_by_analogy": true}, {"formula": "SrPdAl2", "space_group": "Cmcm", "share_of_atoms": 0.444, "formation_energy_eV_per_atom": -0.665, "structure_is_by_analogy": true}], "energy_above_that_mixture_meV_per_atom": 28}, "notes_on_the_results": {"notes": ["Another structure of this formula, one built by analogy with a form of CaPdAl, in space group Pbcm, lies 15 meV per atom below the crystal. That structure has a formation energy of −0.667 eV per atom and 23.1 Å³ per atom, and is listed with 12 atoms in its primitive cell. On its own mesh of k-points, that structure's gap is zero in r²SCAN.", "The Sr₂Pd₂Al in the mixture lies 5 meV per atom below a measured form, which is in space group Fdd2 (COD 1561386).", "No lower state came from starting with parallel spins."]}, "run_times": {"relaxation_and_ground_state": ["The learned potential PET-MAD, first guess at the structure, which DFT may not use (6 atoms): 10 s on 4 vCPUs (AMD EPYC).", "r²SCAN single point, 5 runs (6 atoms): from 5 s (216 k-points, light settings) to 11 s (64 k-points, spin-polarised) on 4 vCPUs (AMD EPYC), summing to 45 s.", "r²SCAN relaxation (6 atoms, 294 k-points, 6 steps): 17 s on 4 vCPUs (AMD EPYC).", "r²SCAN relaxation (6 atoms, 576 k-points, 6 steps): 14 s on 16 vCPUs (AMD EPYC).", "r²SCAN single point with band energies (6 atoms, 294 k-points, bands at 160 k-points): 13 s on 4 vCPUs (AMD EPYC).", "Together these used 9.4 vCPU-minutes."]}}